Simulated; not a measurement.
{"formula": "Ba3Pt2Sn4", "space_group": "C2/m", "property": "plasma frequency and Fermi velocity", "method": {"name": "r²SCAN", "program": "The DFT code and BoltzTraP2 26.3.1", "known_error": "In our tests on 28 metals, its plasma frequencies missed the measured ones by 13% in the median and were mostly too high, most of all in the magnets Fe and FeSn, at 1.7 and 2.6 times the measured."}, "notes": ["BoltzTraP2 interpolated the bands from 1543 irreducible k-points. The sums over the Fermi surface are at 300 K, without spin–orbit coupling. The plasma frequency is Drude's, unscreened. All electrons are taken to have one mean free path λ, which isn't calculated. Correlations that make electrons heavier are left out."], "structure": {"cell": {"a": 12.566, "b": 4.759, "c": 9.801, "beta": 108.27}, "sites": [["Ba", "2a", 0, 0, 0], ["Ba", "4i", 0.4005, 0, 0.3153], ["Pt", "4i", 0.3168, 0, 0.6787], ["Sn", "4i", 0.1469, 0, 0.4226], ["Sn", "4i", 0.2809, 0, 0.9292]], "relaxed_in": "r²SCAN", "starting_structure": "a calculated one from the Alexandria database"}, "values": {"plasma_frequency_eV": 2.75, "rms_fermi_velocity_1e5_m_per_s": 4.08, "resistivity_times_mean_free_path_1e-16_ohm_m2": 28.8, "lowest_plasma_frequency_eV": 1.76, "highest_plasma_frequency_eV": 3.47, "resistivity_times_mean_free_path_along_best_axis_1e-16_ohm_m2": 19.0, "resistivity_times_mean_free_path_along_worst_axis_1e-16_ohm_m2": 64.8}, "ground_state": {"method": "r²SCAN", "program": "dft", "energy_above_hull_meV_per_atom": 45, "magnetic_order": "none"}, "notes_on_the_results": {"notes": ["The plasma frequency is 3.47 eV along b, 2.74 at 12° from c and 1.76 at 12° from the normal to the bc plane, with a root mean square of 2.75. On their own k-mesh, these sums have 0.54 states per eV and atom at the Fermi level.", "The resistivity times λ is 19.0 × 10⁻¹⁶ Ω m² along b, 27.7 at 9° from c and 64.8 at 9° from the normal to the bc plane, with a harmonic mean of 28.8."]}, "run_times": {"this_property": ["r²SCAN single point with band energies, 7 runs (9 atoms, 192 k-points): from 14 s (bands at 82 k-points) to 52 s (bands at 1,543 k-points) on 16 vCPUs (AMD EPYC), summing to 2.9 min.", "BoltzTraP2, band interpolation and Boltzmann transport, 4 runs (9 atoms, 5 bands): from 2 s (82 irreducible k-points) to 9 s (1,543 irreducible k-points) on 4 vCPUs (Intel Xeon), summing to 16 s.", "Together these used 47 vCPU-minutes."]}}